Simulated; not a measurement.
{"formula": "Sr2NiO3F", "space_group": "I4mm", "property": "relaxed structure and formation energy", "method": {"name": "r²SCAN+U (U = 2.4 eV on Ni)", "program": "dft", "known_error": "On oxides and halides with a U in our tests, it missed measured formation enthalpies by 0.03 eV per atom and volumes by 1% on average. Its competing phases and elements may have used any of our builds. Put on one zero, their energies agreed within 0.13 meV per atom in nine of ten, but about one magnetic run in fifty ended in another state."}, "notes": ["A learned potential took the relaxation's first steps, and DFT finished it. No distortion of lower symmetry was looked for, except any that an order of spins or orbitals brings, so the crystal may be unstable against one.", "The hull is built from a list of measured and predicted phases of these elements, in the same method. Most of those were relaxed by a learned potential and then loosely by DFT, which in a few left the potential's cell as it was.", "The energies of the metals with a U, and of O₂, F₂ and Cl₂, each have a shift that is fitted to measured formation enthalpies.", "In our tests on fluorides of Cr and Co, the method favoured the metal's higher valence by about 0.2 eV per metal atom, which bears on the energy above the hull.", "The states at the Fermi level are averaged over about 0.1 eV.", "A label such as Sr1 counts that element's sites, in the structure's order.", "The formation energy is relative to fcc Sr (ferromagnetic in r²SCAN, unlike the real metal; the moments lower that metal by about 8 meV per Sr atom), Ni's fitted energy, O₂'s fitted energy and F₂'s fitted energy.", "Our list of phases has no other structure of this formula, so none was compared.", "The relaxed crystal is itself among the listed phases, one from the Materials Project.", "r²SCAN+U can choose the wrong magnetic order, or give one to a crystal that really has none."], "caution": "Some of these results are doubtful; see the notes after them.", "values": {"formation_energy_eV_per_atom": -2.608, "energy_above_hull_meV_per_atom": 36, "band_gap_eV": 0.0, "states_at_fermi_level_per_eV_per_atom": 0.24, "unenhanced_sommerfeld_coefficient_mJ_per_K2_per_mol_of_atoms": 0.56, "density_g_per_cm3": 5.39, "volume_Å3_per_atom": 13.24, "magnetic_order": "ferromagnetic", "kind_of_order_is_decided_in_this_method": false, "net_moment_μB_per_formula_unit": 1.0, "dimensions_of_bonding": 3, "is_polar": true, "nearest_neighbours_Å": {"Ni–O": 1.91, "Sr–F": 2.46, "Sr–O": 2.52}, "neighbours": {"Sr1": "1 F at 2.46 Å and 8 O (4 at 2.63 and 4 at 2.70 Å)", "Sr2": "5 O (1 at 2.52 and 4 at 2.56 Å) and 4 F at 2.71 Å", "Ni": "5 O (4 at 1.91 and 1 at 1.98 Å) and 1 F at 2.49 Å", "O1": "1 Ni at 1.98 Å and 5 Sr (1 at 2.52 and 4 at 2.70 Å)", "O2": "2 Ni at 1.91 Å (163° apart) and 4 Sr (2 at 2.56 and 2 at 2.63 Å)", "F": "5 Sr (1 at 2.46 and 4 at 2.71 Å) and 1 Ni at 2.49 Å"}, "shortest_distances_of_other_pairs_Å": {"Sr–Ni": 3.09, "Sr–Sr": 3.57, "Ni–Ni": 3.77}, "lowest_mixture_of_other_formulas": [{"formula": "Sr3Ni2O6", "space_group": "R-3c", "share_of_atoms": 0.786, "formation_energy_eV_per_atom": -2.205, "structure_is_by_analogy": true}, {"formula": "SrF2", "space_group": "Fm-3m", "share_of_atoms": 0.214, "formation_energy_eV_per_atom": -4.254, "structure_is_from": "the Materials Project"}], "energy_above_that_mixture_meV_per_atom": 36}, "structure": {"cell": {"a": 3.774, "c": 13.013}, "sites": [["Sr", "2a", 0, 0, 0], ["Sr", "2a", 0, 0, 0.2741], ["Ni", "2a", 0, 0, 0.6194], ["O", "2a", 0, 0, 0.4674], ["O", "4b", 0, 0.5, 0.1408], ["F", "2a", 0, 0, 0.8106]], "relaxed_in": "r²SCAN+U (U = 2.4 eV on Ni)", "before_relaxation": {"source": "a calculated one from the Materials Project", "space_group": "I4mm", "cell": {"a": 3.834, "c": 13.15}, "sites": [["Sr", "2a", 0, 0, 0], ["Sr", "2a", 0, 0, 0.2747], ["Ni", "2a", 0, 0, 0.6195], ["O", "2a", 0, 0, 0.4662], ["O", "4b", 0, 0.5, 0.1411], ["F", "2a", 0, 0, 0.8113]]}}, "notes_on_the_results": {"notes": ["Through its 8 O and 1 F, Sr1 shares faces with 5 Sr and 4 Ni, edges with 4 Sr, and corners with 8 Sr and 1 Ni. Through its 5 O and 4 F, Sr2 shares faces with 5 Sr and 4 Ni, edges with 4 Sr, and corners with 8 Sr and 1 Ni. Through its 5 O and 1 F, Ni shares faces with 8 Sr, and corners with 2 Sr and 4 Ni (Ni–O–Ni 163°).", "The magnetic order is undecided, since the lowest states are too close to rank with confidence.", "The Ni ions lie on a symmetry axis and, by a rough count from the net moment, may have their d level partly filled. Uniform strains that split it led to no clearly lower state, but no run started from a Jahn–Teller distortion that alternates from ion to ion. So r²SCAN+U could have missed a gap that needs such a distortion, or an order of the orbitals or charges.", "Occupations of the d shells' natural orbitals, out of 1 for each spin, with U = 2.4 eV on Ni: Ni, majority 1.00, 0.99 × 2, 0.96, 0.76 and minority 1.00, 0.99 × 2, 0.28, 0.24.", "The electrons with a U may settle in several states, and this is the lowest that a search found in this cell.", "It has no gap, as the valence and conduction bands overlap, by at least 0.22 eV.", "The crystal comes out as a metal with its U, which suits insulators: a U favours moments, and an order of charges or orbitals that would open a gap can be missed."]}, "run_times": {"relaxation_and_ground_state": ["The learned potential PET-OMat, first guess at the structure, which DFT may not use (7 atoms): 8 s on 4 vCPUs (Intel Xeon).", "r²SCAN+U single point, 21 runs: from 6 s (7 atoms, 75 k-points, spin-polarised, light settings) to 32 s (14 atoms, 144 k-points, spin-polarised, light settings) on 4 vCPUs (AMD EPYC), summing to 5.3 min.", "r²SCAN+U single point, 5 runs (spin-polarised): from 12 s (14 atoms, 144 k-points, light settings) to 32 s (28 atoms, 144 k-points, light settings) on 16 vCPUs (AMD EPYC), summing to 86 s.", "r²SCAN+U search for the lowest filling of the orbitals, 3 runs (7 atoms, 32 k-points, spin-polarised, light settings): 7 to 19 s each on 4 vCPUs (AMD EPYC), summing to 34 s.", "r²SCAN+U relaxation (7 atoms, 400 k-points, spin-polarised, 5 steps): 13 s on 16 vCPUs (AMD EPYC).", "r²SCAN+U single point with band energies, 2 runs (7 atoms, 972 k-points, spin-polarised): 20 s (bands at 210 k-points) and 33 s (bands at 659 k-points) on 16 vCPUs (AMD EPYC).", "r²SCAN+U single point with band energies, 2 runs (7 atoms, 972 k-points, spin-polarised): 27 s (bands at 16 k-points) and 34 s (bands at 30 k-points) on 4 vCPUs (AMD EPYC).", "Together these used 69 vCPU-minutes."]}}